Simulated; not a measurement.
{"formula": "CmSeBr", "space_group": "P2_1/c", "property": "electric field gradients and quadrupole couplings", "method": {"name": "r²SCAN+rVV10", "program": "dft", "known_error": "In our tests on 74 crystals, none a known magnet or with a U, 83 quadrupole couplings lay typically 10% from the measured ones, but small ones can be far off, and in four salts with nearly degenerate d orbitals Fe's Mössbauer splittings were mostly 1.6 to 3 times too large."}, "notes": ["The gradients are for atoms at rest. Vzz is the tensor's principal value of largest size. A coupling is the size of eQVzz/h, for the isotope's tabulated quadrupole moment Q (Stone, IAEA, INDC(NDS)-0833, 2021).", "Spin–orbit coupling is left out, which can move the gradients at and beside Cm. In our tests it moved some heavy elements' by next to nothing, and Bi's in Bi₂Se₃ by over half.", "The gradients are those of the magnetic state, whose order, uneven filling of the orbitals or slight distortion can give a site a gradient or an asymmetry that the structure's symmetry forbids. Where it makes a site's atoms differ, the largest is given. An NQR line leaves out the hyperfine field of that order, which would split it.", "The remaining notes are on the crystal's structure and ground state.", "Nearly all the compounds of Cm from which the hull is built are copies of like elements' compounds, so a missing competing phase is likelier than usual.", "The gap in r²SCAN+rVV10 is typically 20 to 30% too narrow, by our tests.", "With spin–orbit coupling a gap in r²SCAN+rVV10 is usually too narrow, so it needn't be nearer the real one than the gap without.", "r²SCAN+rVV10 can choose the wrong magnetic order, or give one to a crystal that really has none."], "caution": "Some of these results are doubtful; see the notes after them.", "values": {"sites": {"Cm": {"Vzz_1e21_V_per_m2": null}, "Se": {"Vzz_1e21_V_per_m2": -2.46, "asymmetry": 0.84}, "Br": {"Vzz_1e21_V_per_m2": -11.5, "asymmetry": 0.77, "Vzz_axis": "at 80° to its shortest bond (to Cm)", "isotope": "79Br", "quadrupole_coupling_size_MHz": 85.8, "highest_NQR_line_MHz": 47.0}}}, "structure": {"cell": {"a": 6.983, "b": 7.169, "c": 7.144, "beta": 99.73}, "sites": [["Cm", "4e", 0.187, 0.0455, 0.2937], ["Se", "4e", 0.0686, 0.7383, 0.5093], ["Br", "4e", 0.4237, 0.1352, 0.6903]], "relaxed_in": "r²SCAN+rVV10", "starting_structure": "a guess, made by putting other elements into another crystal's structure, with its cell estimated from like compounds, by learned potentials and a fit to DFT's volumes"}, "ground_state": {"method": "r²SCAN+rVV10", "program": "dft", "energy_above_hull_meV_per_atom": 16, "magnetic_order": "antiferromagnetic"}, "notes_on_the_results": {"notes": ["In 10²¹ V/m², Vzz comes out as +17.2 (asymmetry 0.76) at Cm. That isn't given as a value, since the f shell may be partly filled, and this calculation can't be relied on for which of its orbitals are filled.", "By Löwdin's projections, Br's p orbital along the axis of Vzz holds 1.86 electrons, and the two across it 1.75 each on average. These counts move charge from anions to cations, so they compare only between sites with like neighbours, and to about 0.03 electron. In our tests an imbalance of under 0.2 electron followed the gradient poorly.", "Where the asymmetry is near 1, Vzz's sign and axis say little."]}, "run_times": {"this_property": ["r²SCAN+rVV10 single point with electric field gradients (12 atoms, 120 k-points, spin-polarised): 88 s on 16 vCPUs (Intel Xeon).", "r²SCAN+rVV10 single point (12 atoms, 120 k-points, spin-polarised): 2.5 min on 16 vCPUs (Intel Xeon).", "Together these used 63 vCPU-minutes."]}}